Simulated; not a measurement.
{"formula": "AgCuIn2Te4", "space_group": "I-42m", "property": "dielectric response", "method": {"name": "r²SCAN perturbation theory for the field, and r²SCAN+rVV10 finite displacements for the vibrations, at 0 K", "program": "dft", "known_error": "In our tests against measurements, in r²SCAN, electronic permittivities were typically 5% off (81 crystals)."}, "notes": ["The remaining notes are on the crystal's structure and ground state.", "The ground state's two gaps alone don't show whether spin–orbit coupling has inverted the bands.", "r²SCAN+rVV10 puts Cu's and Ag's filled d levels too high, so such a compound's gap is typically 0.6 to 1.1 eV too narrow, and can close.", "With spin–orbit coupling a gap in r²SCAN+rVV10 is usually too narrow, unless the bands are inverted, so it needn't be nearer the real one than the gap without."], "caution": "Some of these results are doubtful; see the notes after them.", "structure": {"cell": {"a": 6.332, "c": 12.583}, "sites": [["Ag", "2a", 0, 0, 0], ["Cu", "2b", 0, 0, 0.5], ["In", "4d", 0, 0.5, 0.25], ["Te", "8i", 0.2365, 0.2365, 0.3855]], "relaxed_in": "r²SCAN+rVV10", "starting_structure": "a calculated one from the Alexandria database"}, "values": {"static_permittivity": null, "electronic_permittivity": null, "ionic_permittivity": null, "refractive_index": null, "principal_refractive_indices": null, "birefringence": null, "reflectance_below_the_gap": null, "electronic_polarisability_Å3_per_formula_unit": null, "static_permittivity_tensor": null, "electronic_permittivity_tensor": null, "born_charges_e": null, "infrared_active_frequencies_cm-1": null, "permittivity_that_each_adds": null, "other_optical_frequencies_cm-1": null, "highest_polar_longitudinal_frequency_cm-1": null}, "ground_state": {"method": "r²SCAN+rVV10", "program": "dft", "energy_above_hull_meV_per_atom": 4, "magnetic_order": "none"}, "notes_on_the_results": {"notes": ["The numbers that follow are only as calculated, and are too unsure to count as results. In r²SCAN+rVV10 the least direct gap is only 0.24 eV, under our limit of 0.3 eV, below which the response to a field may not be converged.", "Electronic permittivity ε∞, with the ions held: 11.49 in the plane of a and b and 12.09 along c, with a mean of 11.69. Well below the gap and above the vibrations, the mean gives a refractive index of 3.419, and the birefringence is 0.087, with the higher index for a field along c. The least direct gap is only 0.24 eV in r²SCAN+rVV10, whose gaps are usually too narrow, so the electronic permittivity and the figures that grow with it may be too large. In our tests r²SCAN's ε∞ was 7% above measurement in GaAs, but 29% in Cu₂O, whose band edge has d states.", "Born charges in e, as means over directions: Ag +1.12, Cu +0.91, In +2.83, Te −1.92 (principal values −2.82, −1.74 and −1.20).", "Static permittivity, with the ions free and the cell held: 14.3 in the plane of a and b and 13.7 along c, with a mean of 14.1. Of the 2.41 that the ions add to the mean permittivity, 1.09 comes from the vibration at 159 cm⁻¹ (kinetic energy 53% Te and 46% In), 0.48 from that at 154 cm⁻¹ (36% Te, 32% In and 26% Cu) and 0.39 from that at 179 cm⁻¹ (55% In and 39% Te). The lowest vibration that adds 0.1 or more is at 117 cm⁻¹ (36% Ag, 30% Te and 30% Cu), and adds 0.10. The polar vibrations' mean frequency, weighted by what each adds and taken over inverse squares, is 149 cm⁻¹. That leaves out those under 63 cm⁻¹, which together add only 0.08.", "Optical vibrations at Γ, without the longitudinal shift, in cm⁻¹: 34* (×2), 44*, 54, 63* (×2), 117*, 122* (×2), 126, 127, 138, 154* (×2), 159* (×2), 163*, 170* (×2), 174, 179*. Those marked * are infrared-active. The lowest optical vibration's kinetic energy is 43% Te, 27% Ag and 26% In, and the highest one's 55% In and 39% Te. With the field that a long polar wave brings, the highest frequency in any direction is 188 cm⁻¹.", "Spin–orbit coupling more than halves the gap in r²SCAN+rVV10, so these values, which leave it out, may be far off."]}, "run_times": {"this_property": ["r²SCAN+rVV10 finite-difference Γ-point phonons with their ground state (8 atoms, 147 k-points): 70 s on 16 vCPUs (AMD EPYC).", "r²SCAN DFPT permittivity and Born charges with their ground state (8 atoms, 147 k-points, 10×10×10 k-mesh for the density and further k-points of its own for the field's response): 79 s on 16 vCPUs (AMD EPYC).", "Together these used 40 vCPU-minutes."]}}